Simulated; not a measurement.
{"formula": "Tl2SrHgBr6", "space_group": "R3", "property": "refractive index and optical absorption", "method": {"name": "r²SCAN+rVV10 by independent particles, moved to HSE06's gap, without excitons, local fields, phonons or spin–orbit coupling", "program": "dft", "known_error": "In our tests on 54 crystals with direct gaps over 1.2 eV, it missed the refractive index measured below the gap by 3% on average, while Abbe numbers were about a quarter too high, and absorption near the edge was often only half the measured."}, "notes": ["If p, d or f levels of Tl and Hg form a band edge, spin–orbit coupling mixes them, which can brighten a weak or forbidden transition, though not one that parity forbids.", "The onsets share the error of HSE06's gap. In our tests on 150 semiconductors to which it gave 1 to 4 eV, HSE06 missed the measured gap by 0.3 eV on average, and was up to about 1 eV too narrow in ionic ones.", "In our tests on five halides of Tl or Pb, HSE06's gap with the coupling was 0.4 to 1.0 eV narrower than the measured one.", "The remaining notes are on the crystal's structure and ground state.", "Without spin–orbit coupling, the gap in r²SCAN+rVV10 of a halide of Tl or Pb is typically about 10% too narrow."], "values": {"refractive_index_at_long_wavelengths": 2.01, "electronic_permittivity": 4.04, "refractive_index_at_589_nm": 2.09, "refractive_index_at_589_nm_by_polarisation": {"across c": 2.11, "along c": 2.05}, "birefringence_at_long_wavelengths": 0.05, "birefringence_at_589_nm": 0.057, "abbe_number": 16, "onset_of_direct_absorption_at_1_per_μm_eV": 3.38, "onset_above_band_gap_eV": 0.15, "onset_of_direct_absorption_at_10_per_μm_eV": 3.47, "direct_absorption_at_589_nm_per_μm": 0, "efficiency_of_an_ideal_solar_cell_0.5_μm_thick_by_direct_absorption_percent": 1.7}, "structure": {"cell": {"a": 7.984, "c": 18.935}, "sites": [["Tl", "3a", 0, 0, 0], ["Tl", "3a", 0, 0, 0.4971], ["Sr", "3a", 0, 0, 0.7252], ["Hg", "3a", 0, 0, 0.2254], ["Br", "9b", 0.072, 0.3328, 0.2957], ["Br", "9b", 0.0829, 0.7192, 0.7985]], "relaxed_in": "r²SCAN+rVV10", "starting_structure": "a calculated one from the Alexandria database"}, "ground_state": {"method": "r²SCAN+rVV10", "program": "dft", "energy_above_hull_meV_per_atom": 80, "magnetic_order": "none"}, "notes_on_the_results": {"notes": ["Every transition is moved up by 0.59 eV, which makes the least direct gap 3.38 eV, as in HSE06. The band gap in HSE06 is 3.23 eV, and without phonons nothing is absorbed between the two.", "The transition across r²SCAN+rVV10's least direct gap, at Γ, is forbidden or nearly so: its Kane energy 2|p|²/m is under 0.01 eV. The first transition at that point whose mean Kane energy is 1 eV or more lies 0.68 eV higher. But absorption is strong just above that gap, so the transition across the least direct gap doesn't describe the edge.", "The polarisations' onsets lie close together: their spread, from where one reaches 1 per μm to where all do, is 0.01 eV.", "Up to 10 eV, the mean ε₂, smoothed by 0.1 eV, has 5 peaks, of which the lowest in energy and the most prominent are 1.1 at 3.5 eV, 1.9 at 4.2 eV, 7.0 at 5.8 eV and 3.9 at 8.4 eV."]}, "run_times": {"this_property": ["HSE06 single point with band energies (10 atoms, 3×3×3 k-mesh, bands at 5 k-points): 44 s on 16 vCPUs (Intel Xeon).", "r²SCAN+rVV10 single point with independent-particle optics (10 atoms, 4×4×4 k-mesh, 114 bands, k·p interpolation between the k-points): 79 s on 4 vCPUs (Intel Xeon).", "r²SCAN+rVV10 single point with independent-particle optics (10 atoms, 4×4×4 k-mesh, 1 k-point for the optics, 30 empty bands): 45 s on 4 vCPUs (Intel Xeon).", "Together these used 20 vCPU-minutes."]}}